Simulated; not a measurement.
{"formula": "Li2HgSiO4", "space_group": "I-42m", "property": "spin–orbit splittings at the band edges", "method": {"name": "r²SCAN with spin–orbit coupling", "program": "dft", "known_error": "In our tests on 11 semiconductors with no atom heavier than tellurium, r²SCAN's split-off energies were typically 5% under the measured ones (in Carrier and Wei, arXiv:cond-mat/0403409), while its gaps are usually too narrow, and its spin splittings have had only one test against measurement (Sakano et al., arXiv:1205.3005)."}, "notes": ["The bands, and so the gap, were made self-consistent with spin–orbit coupling, with no atom moved.", "Coordinates of k are in the reciprocal axes of the conventional cell.", "The remaining notes are on the crystal's structure and ground state.", "The gap in r²SCAN is typically 20 to 30% too narrow, by our tests."], "structure": {"cell": {"a": 4.704, "c": 8.008}, "sites": [["Li", "4d", 0, 0.5, 0.25], ["Hg", "2a", 0, 0, 0], ["Si", "2b", 0, 0, 0.5], ["O", "8i", 0.1961, 0.1961, 0.3758]], "relaxed_in": "r²SCAN", "starting_structure": "a calculated one, made by putting other elements into a structure from the Materials Project or the Crystallography Open Database and relaxing it with the learned potential PET-OMat"}, "values": {"r²SCAN_gap_without_the_coupling_eV": 1.7, "r²SCAN_gap_with_the_coupling_eV": 1.65, "valence_top_at": "near k = (0.6, 0, 0.02)", "conduction_bottom_at": "Γ", "valence_spin_splitting_meV": 43, "conduction_spin_splitting_meV": 0, "conduction_spin_splitting_coefficient_α_eV_Å": "under 0.05"}, "ground_state": {"method": "r²SCAN", "program": "dft", "energy_above_hull_meV_per_atom": 22, "magnetic_order": "none"}, "notes_on_the_results": {"notes": ["Without the coupling, neither edge is a threefold level that lies clear of the other bands, so no split-off energy is given.", "Spins at the valence edge: the band's two branches lie 43 meV apart. The edge is a valley away from the k-points at which time reversal makes them meet, so it has no linear coefficient. Of such points the band comes nearest to the edge at the zone-boundary point k = (0.5, 0, 0.5), 93 meV lower, near which its branches part by 2αk, with α of 0.11 eV Å roughly along [1 0 2] and next to nothing across it.", "Spins at the conduction edge: the band's two branches lie within 1 meV of each other. Near Γ they have no splitting that is linear in k, or one with a coefficient under 0.05 eV Å. The fit gives about 0.029, which is too small to be resolved here."]}, "run_times": {"this_property": ["r²SCAN+SOC single point with band energies (8 atoms, 5×5×5 k-mesh, with a search for the band edges over many further k-points): 14 s on 16 vCPUs (Intel Xeon)."]}}